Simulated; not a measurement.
{"formula": "YSc2In3Se6", "space_group": "C2/m", "property": "point defect", "of": {"defect": "Y vacancy"}, "method": {"name": "HSE06 supercell at one k-point, with the atoms held where r²SCAN+rVV10 left them after a search in PBEsol, and corrected for its size", "program": "VASP 6.6.1, with our DFT code for the band gap and the permittivities, and pydefect 0.10.1 for the correction"}, "notes": ["Charges from +1 to −3 were calculated, in a supercell of 48 atoms whose images lie 11.2 Å apart. There, at one mean-value k-point, away from Γ, VASP relaxed 16 defect structures with PBEsol, and then, with r²SCAN+rVV10, the best at each charge that the defect held. A relaxation stops, often at its first step in the second functional, once it is predicted to gain under 4 meV more in the first or 8 meV in the second, and that gain is counted. One that runs out of steps may have up to 50 meV left. The size correction (after Kumagai and Oba) uses a static permittivity of 30 to 54 by axis.", "At a charge of −1 or above, the vacancy's holes can bond the anions around it in many ways. So further starting structures brought those anions together, or moved one towards the empty site. The most promising new structures, if any, were also relaxed in r²SCAN+rVV10, and count where it finds them clearly lower. A still lower one isn't ruled out.", "A shallow level's depth isn't the hybrid's own, since the model takes its mass and permittivity from the study in r²SCAN."], "caution": "Some of these results are doubtful; see the notes after them.", "structure": {"cell": {"a": 6.879, "b": 11.895, "c": 7.959, "beta": 106.67}, "sites": [["Y", "2a", 0, 0, 0], ["Sc", "4g", 0, 0.3332, 0], ["In", "2d", 0, 0.5, 0.5], ["In", "4h", 0, 0.1625, 0.5], ["Se", "4i", 0.2799, 0, 0.7994], ["Se", "8j", 0.2414, 0.1733, 0.2053]], "relaxed_in": "r²SCAN+rVV10", "starting_structure": "a calculated one from the Alexandria database"}, "values": {"host_band_gap_eV": 0.73, "stable_charges": [0, -1, -2, -3], "transition_levels": [{"charges": "0/-1", "above_valence_band_eV": 0.0, "below_conduction_band_eV": 0.73, "kind": "shallow acceptor"}, {"charges": "-1/-2", "above_valence_band_eV": 0.0, "below_conduction_band_eV": 0.73, "kind": "shallow acceptor"}, {"charges": "-2/-3", "above_valence_band_eV": 0.02, "below_conduction_band_eV": 0.71, "kind": "shallow acceptor"}]}, "ground_state": {"method": "r²SCAN+rVV10", "program": "our DFT code", "energy_above_hull_meV_per_atom": 40, "magnetic_order": "none"}, "notes_on_the_results": {"notes": ["VASP then ran HSE06 on two of the defect's structures and on the perfect cell, with the atoms held. Those are the states that were stable in r²SCAN or might become so, and the hybrid hasn't tested any other charge. The valence-band top is the perfect cell's highest level, moved by r²SCAN's step from its k-point to the true top, and the gap of 0.7 eV is HSE06's by our DFT code.", "As the Fermi level rises through the gap, the defect's charge goes from 0 to −1, then −2, then −3. (0/−1) is shallow: no deeper state of its hole was found, and a hydrogen-like model with a calculated band mass of 0.22 free-electron masses binds it by under 0.01 eV. (−1/−2) is shallow: no deeper state of its hole was found, and a hydrogen-like model with a calculated band mass of 0.22 free-electron masses binds it by under 0.01 eV. (−2/−3) is shallow: no deeper state of its hole was found, and a hydrogen-like model with a calculated band mass of 0.22 free-electron masses binds it by roughly 0.02 eV. No positive state was found to be stable in the gap.", "Counting from the valence-band top, the study from r²SCAN+rVV10's energies, in the same gap, has (0/−1) shallow, under 0.01 eV from the valence-band top by a hydrogen-like model; (−1/−2) shallow, under 0.01 eV from the valence-band top by a hydrogen-like model; (−2/−3) shallow, about 0.02 eV from the valence-band top by a hydrogen-like model.", "At a charge of −3, its 6 nearest Se (at first 2.84 Å away) move about 0.05 Å outwards.", "In HSE06 some of the charge is in a band at a charge of −2, so that state is left out.", "These further numbers aren't settled. A state at a charge of −2 isn't counted, since some of the charge is in a band. If it is counted, then by HSE06's own states, at −2 and −3, (−2/−3) lies 0.47 eV inside the valence band. The energy of so spread a hole depends on the cell. At its one k-point, the perfect crystal's highest filled level lies 0.74 eV below the valence-band top, and the hole gains up to 0.10 eV by exchange with itself.", "The remaining notes are on the crystal's structure and ground state.", "In r²SCAN+rVV10, a gap as narrow as this crystal's is often half the real one, or less."], "on_the_method": {"known_error": "This sort of defect wasn't checked systematically, but donors' levels deeper than 0.1 eV were 0.3 eV from measured ones on average, and anion vacancies' 0.5 eV."}}, "run_times": {"this_property": ["Our DFT code, r²SCAN single point (12 atoms, 30 k-points): 13 s on 4 vCPUs (AMD EPYC).", "Our DFT code, r²SCAN single point (12 atoms, 160 k-points): 11 s on 16 vCPUs (AMD EPYC).", "Our DFT code, r²SCAN single point with band energies, 2 runs (12 atoms, 84 k-points): 10 s (bands at 36 k-points) and 17 s (bands at 135 k-points) on 16 vCPUs (AMD EPYC).", "Our DFT code, HSE06 single point with band energies (12 atoms, 48 k-points, bands at 4 k-points): 3.6 min on 16 vCPUs (AMD EPYC).", "Our DFT code, r²SCAN single point with band energies (12 atoms, 63 k-points, bands at 4 k-points): 14 s on 4 vCPUs (AMD EPYC).", "Our DFT code, r²SCAN DFPT Γ-point phonons, permittivity and Born charges with their ground state (12 atoms, 84 k-points, 525-point k-mesh for the density and further k-points of its own for the field's response): 5.2 min on 16 vCPUs (AMD EPYC).", "pydefect, finite-size charge corrections, 20 runs: 2 to 3 s each on 4 vCPUs, summing to 42 s.", "Its runs, timed or not, include those on the perfect crystal, and the semilocal search for the defect's structures."]}}